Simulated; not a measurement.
{"formula": "K2NiRh2O6", "space_group": "C2/m", "property": "electric field gradients and quadrupole couplings", "method": {"name": "r²SCAN+U (U = 2.4 eV on Ni)", "program": "our DFT code", "known_error": "In our tests on 74 crystals, none a known magnet or with a U, 83 quadrupole couplings lay typically 10% from the measured ones, but small ones can be far off, and in four salts with nearly degenerate d orbitals Fe's Mössbauer splittings were mostly 1.6 to 3 times too large."}, "notes": ["The gradients are for atoms at rest. Vzz is the tensor's principal value of largest size. A coupling is the size of eQVzz/h, for the isotope's tabulated quadrupole moment Q (Stone, IAEA, INDC(NDS)-0833, 2021). A site's number counts its element's sites in the structure's order.", "The gradient at Ni is less sure than the known error says. In our repeats of gradients over 0.3 × 10²¹ V/m² that passed our other checks, our DFT code's and VASP's sizes differed by over a quarter at 17 of 48 sites of Ni and 12 of 44 of Ir, against 4% of all others.", "The remaining notes are on the crystal's structure and ground state.", "r²SCAN+U can choose the wrong magnetic order, or give one to a crystal that really has none."], "caution": "The crystal's structure or ground state is in some doubt; see the notes after the results.", "structure": {"cell": {"a": 5.27, "b": 9.236, "c": 6.239, "beta": 105.89}, "sites": [["K", "4g", 0, 0.1642, 0], ["Ni", "2c", 0, 0, 0.5], ["Rh", "4h", 0, 0.335, 0.5], ["O", "4i", 0.29, 0, 0.3301], ["O", "8j", 0.2236, 0.168, 0.6655]], "relaxed_in": "r²SCAN+U (U = 2.4 eV on Ni)", "starting_structure": "a guess, made by putting other elements into another crystal's structure, and relaxing or resizing it with learned potentials"}, "values": {"sites": {"K": {"Vzz_1e21_V_per_m2": -4.69, "asymmetry": 0.06, "Vzz_axis": "at 43° to its shortest bond (to O)", "isotope": "39K", "quadrupole_coupling_size_MHz": 6.84, "highest_NQR_line_MHz": 3.42}, "Ni": {"Vzz_1e21_V_per_m2": -2.11, "asymmetry": 0.09, "isotope": "61Ni", "quadrupole_coupling_size_MHz": 8.25, "highest_NQR_line_MHz": 4.13}, "Rh": {"Vzz_1e21_V_per_m2": -12.9, "asymmetry": 0.2}, "O1": {"Vzz_1e21_V_per_m2": 4.12, "asymmetry": 0.67, "isotope": "17O", "quadrupole_coupling_size_MHz": 2.55, "highest_NQR_line_MHz": 0.712}, "O2": {"Vzz_1e21_V_per_m2": -5.03, "asymmetry": 0.46, "isotope": "17O", "quadrupole_coupling_size_MHz": 3.11, "highest_NQR_line_MHz": 0.899}}}, "ground_state": {"method": "r²SCAN+U", "program": "our DFT code", "energy_above_hull_meV_per_atom": 14, "magnetic_order": "ferrimagnetic"}, "notes_on_the_results": {"notes": ["The gradients are those of the magnetic state, whose order, uneven filling of the orbitals or slight distortion can give a site a gradient or an asymmetry that the structure's symmetry forbids. Where it makes a site's atoms differ, the largest is given. Vzz runs from −5.03 to +4.72 at O2. An NQR line leaves out the hyperfine field of that order, which would split it.", "The remaining notes are on the crystal's structure and ground state.", "A distortion to a lower symmetry strains the crystal by up to 1.1% and shifts atoms by up to 0.06 Å, which is averaged out in the structure that is given.", "The electrons with a U may settle in several states, and this is the lowest that a search found in this cell.", "The crystal has moments on Rh, which has no U, and in our tests on such compounds so narrow a gap in r²SCAN+U was typically a seventh of HSE06's.", "The ground state leaves out spin–orbit coupling, which is strong on Rh, and can change or remove the moments, and with them the order and any gap."]}, "run_times": {"this_property": ["Our DFT code, r²SCAN+U single point with electric field gradients (22 atoms, 140 k-points, spin-polarised): 2.7 min on 16 vCPUs (Intel Xeon)."]}}